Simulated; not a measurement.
{"formula": "TiNi", "space_group": "Pm-3m", "property": "relaxed structure and ground state", "method": {"name": "optB86b-vdW", "program": "VASP 6.6.1", "in_general": "The crystal is relaxed with density functional theory in VASP, a plane-wave PAW code, using optB86b-vdW, a nonlocal van der Waals functional, with spin. DFT starts from a learned potential's guess (PET-MAD or PET-OMat) where that lies near the starting structure, and from the starting structure too where the guess goes far. A few collinear magnetic orders are tried wherever a moment survives, and the relaxation keeps the starting symmetry unless such an order lowers it. All this is at 0 K, for perfectly ordered crystals, without zero-point energy, spin–orbit coupling or a Hubbard U. VASP gives the energies, forces and stresses, and our own optimiser moves the atoms and the cell, with the stress corrected for the finite cutoff."}, "values": {"volume_Å3_per_atom": 13.32, "density_g_per_cm3": 6.64, "formation_energy_eV_per_atom": -0.369, "band_gap_eV": 0.0, "magnetic_order": "none"}, "structure": {"cell": {"a": 2.987}, "sites": [["Ti", "1a", 0, 0, 0], ["Ni", "1b", 0.5, 0.5, 0.5]], "relaxed_in": "optB86b-vdW", "starting_structure": "a calculated one from the Materials Project", "before_relaxation": {"space_group": "Pm-3m", "cell": {"a": 2.988}, "sites": [["Ti", "1a", 0, 0, 0], ["Ni", "1b", 0.5, 0.5, 0.5]]}}, "notes_on_the_results": {"notes": ["Relaxed TiNi: space group Pm-3m, 2 atoms in the primitive cell, 13.32 Å³ per atom, 6.64 g/cm³", "Neighbours: Ti has 8 Ni at 2.59 Å and 6 Ti at 2.99 Å. Ni has 8 Ti at 2.59 Å and 6 Ni at 2.99 Å.", "Formation energy: −0.369 eV per atom, from ω-Ti (space group P6/mmm; optB86b-vdW puts this form 11 meV per atom lower than hcp Ti) and ferromagnetic fcc Ni (space group Fm-3m).", "Magnetism: no moments. No lower state came from starting with parallel or opposed spins.", "Band gap (optB86b-vdW): none, so it is a metal. The density of states at the Fermi level, averaged over about 0.1 eV, is 1.37 per eV per atom."]}, "run_times": {"this_calculation": ["VASP, optB86b-vdW single point, 13 runs (light settings): from 15 s (2 atoms, 1,458 k-points) to 91 s (4 atoms, 1,024 k-points, spin-polarised) on 16 vCPUs, summing to 10 min.", "The learned potential PET-OMat, finite-difference Hessian to precondition DFT's relaxation, 2 runs (2 atoms): 9 to 10 s each on 4 vCPUs (AMD EPYC).", "VASP, optB86b-vdW relaxation, 2 runs (2 atoms): 38 s (13×13×13 k-mesh, 2 steps) and 2.3 min (4,394 k-points, 6 steps) on 16 vCPUs (AMD EPYC).", "VASP, optB86b-vdW single point with band energies (2 atoms, 1,458 k-points, bands at 146 k-points): 44 s on 16 vCPUs (AMD EPYC).", "Together these used 3.8 vCPU-hours."]}}